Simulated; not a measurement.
{"formula": "ZnSe2", "space_group": "Pa-3", "property": "Seebeck coefficient against doping and temperature", "of": {"carriers": "holes"}, "method": {"name": "Boltzmann equation at a constant relaxation time, on r²SCAN's bands with spin–orbit coupling", "program": "The DFT code and BoltzTraP2 26.3.1", "known_error": "In our only tests with gaps over 1 eV in r²SCAN, on three oxides and TiCoSb, whose gaps reach 2.2 eV, it fell short of all 14 measured coefficients, typically by a third."}, "notes": ["BoltzTraP2 interpolated the bands from 201 k-points that symmetry leaves distinct, and misses further points near the edges by about 3 meV.", "Each mass is that of one parabolic band with as many holes and the same conductivity or Seebeck coefficient. Those are of the holes alone, and count the undoped crystal's own among them.", "While one sign of carrier conducts, the coefficient depends on how the relaxation time changes with energy, and not on its length. The second set of values has scattering in proportion to the density of states, which in doped crystals missed measurements by more, nearly always falling short, and sometimes had the wrong sign.", "The highest power factor is sought among the dopings of 10¹⁷ to 10²¹ per cm³ that give the coefficient the carriers' own sign, and leave the Fermi level within 0.5 eV of the gap.", "Doping only moves the Fermi level in the static crystal's bands, which is crude at 10²¹ per cm³. Phonon drag and polarons are left out, and whether the crystal can be so doped or so heated isn't calculated.", "The remaining notes are on the crystal's structure and ground state.", "The gap in r²SCAN is typically 20 to 30% too narrow, by our tests."], "caution": "Some of these results are doubtful; see the notes after them.", "structure": {"cell": {"a": 6.307}, "sites": [["Zn", "4a", 0, 0, 0], ["Se", "8c", 0.3917, 0.3917, 0.3917]], "relaxed_in": "r²SCAN", "starting_structure": "a calculated one from the Materials Project"}, "values": {"net_doping_per_cm3": [1e+18, 1e+19, 1e+20, 1e+21], "seebeck_coefficient_microvolt_per_K": {"300 K": [539, 343, 159, 43], "600 K": [629, 432, 239, 81], "900 K": [624, 482, 287, 111]}, "seebeck_coefficient_with_scattering_by_density_of_states_microvolt_per_K": {"300 K": [487, 293, 120, 25], "600 K": [580, 383, 193, 50], "900 K": [599, 433, 240, 72]}, "conductivity_over_relaxation_time_1e18_per_ohm_m_s": {"300 K": [0.064, 0.64, 6.2, 54], "600 K": [0.06, 0.6, 5.9, 52], "900 K": [0.061, 0.56, 5.5, 50]}, "undoped_seebeck_coefficient_microvolt_per_K": {"600 K": 110, "900 K": 144}, "undoped_seebeck_coefficient_with_scattering_by_density_of_states_microvolt_per_K": {"600 K": 361, "900 K": 333}, "undoped_conductivity_over_relaxation_time_1e18_per_ohm_m_s": {"600 K": 0.00032, "900 K": 0.022}, "undoped_carriers_of_each_sign_per_cm3": {"600 K": 3000000000000000.0, "900 K": 2.3e+17}, "fermi_level_below_the_valence_band_top_eV": {"300 K": [-0.1, -0.04, 0.04, 0.23], "600 K": [-0.25, -0.13, 0.0, 0.22], "900 K": [-0.42, -0.25, -0.06, 0.21]}, "conductivity_mass_in_electron_masses": {"300 K": [0.44, 0.44, 0.45, 0.52], "600 K": [0.47, 0.47, 0.48, 0.54], "900 K": [0.5, 0.5, 0.51, 0.57]}, "seebeck_mass_in_electron_masses": {"300 K": [1.4, 1.4, 1.4, 1.4], "600 K": [1.4, 1.4, 1.4, 1.4], "900 K": [1.4, 1.4, 1.4, 1.4]}, "highest_power_factor_over_relaxation_time_1e10_W_per_m_K2_s": {"300 K": 16, "600 K": 41, "900 K": 67}, "doping_at_that_power_factor_per_cm3": {"300 K": 1e+20, "600 K": 4e+20, "900 K": 5e+20}, "seebeck_coefficient_at_that_power_factor_microvolt_per_K": {"300 K": 138, "600 K": 144, "900 K": 156}, "gap_of_these_bands_eV": 1.13}, "ground_state": {"method": "r²SCAN", "program": "dft", "energy_above_hull_meV_per_atom": 135, "magnetic_order": "none"}, "notes_on_the_results": {"notes": ["The undoped crystal's own electrons and holes change the coefficient by 10 μV/K or more up to 10¹⁸ per cm³ at 900 K, and the second set's often at heavier doping and lower temperature too. Those values hang on the gap, and on giving electrons and holes the same relaxation time. r²SCAN usually makes a gap too narrow. HSE06 gives these bands a gap of 1.64 eV.", "The bands have a gap of 1.13 eV, against a gap of 1.14 eV without spin–orbit coupling.", "Within 0.3 eV of their top, the valence bands have maxima at Γ (one valley, shared by 2 bands).", "The undoped values hang on the gap, and the coefficient above all on the assumption that electrons and holes have the same relaxation time. At 600 K they hold only for a perfect crystal, since a real one's defects can outnumber so few carriers. At 600 K the coefficient can be tens of μV/K off, since the sums count no state over 18 kT from the Fermi level. At 300 K the gap is too wide for the sums to give them."]}, "run_times": {"this_property": ["r²SCAN+SOC single point with band energies, 3 runs (12 atoms, 54 k-points): from 13 s (bands at 22 k-points) to 52 s (bands at 116 k-points) on 16 vCPUs (AMD EPYC), summing to 96 s.", "BoltzTraP2, band interpolation and Boltzmann transport (12 atoms, 9 bands, 201 irreducible k-points): 4 s on 4 vCPUs (Intel Xeon).", "BoltzTraP2, band interpolation and search for valleys (12 atoms, 9 bands, 201 irreducible k-points): 2 s on 4 vCPUs (Intel Xeon).", "Together these used 26 vCPU-minutes."]}}